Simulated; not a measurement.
{"material": "amorphous Zr₆₆Hf₃₄ oxide", "nominal_atomic_percent": {"Hf": 11.33, "O": 66.67, "Zr": 22.0}, "how_its_cells_were_made": "The learned potential PET-MAD-S 1.6 cooled 6 melts of about 100 atoms (starting temperature 4300 to 4500 K) at 94 to 99 K/ps, with its pressure corrected to DFT's, to 45% of their starting temperature, and then to 300 K in a few ps. VASP, in r²SCAN+rVV10 without spin, then relaxed each glass's atoms and volume at 0 K. Springs kept the hot anions from pairing. So fast a quench leaves more disorder than a real glass has, and the composition may really crystallise or unmix.", "cell": "Number 5 of 6. One cell's values scatter about the glass's.", "atoms_in_the_cell": {"Hf": 12, "O": 68, "Zr": 22}, "structure": {"method": "A learned potential's quench, last relaxed in r²SCAN+rVV10 by our DFT code.", "cubic_cell_side_angstrom": 10.824, "positions_angstrom": {"Hf": [[5.02, 4.37, 0.47], [6.58, 7.76, 6.55], [6.55, 6.03, 9.16], [5.29, 10.17, 8.64], [1.52, 3.0, 1.23], [7.54, 2.48, 8.76], [2.21, 5.43, 3.89], [10.81, 2.94, 9.16], [5.91, 9.44, 3.36], [7.6, 4.45, 5.94], [7.3, 1.58, 4.59], [8.98, 8.33, 8.69]], "O": [[7.63, 2.34, 6.58], [7.31, 9.64, 2.01], [6.2, 3.31, 4.68], [6.85, 4.39, 7.9], [10.17, 7.02, 0.75], [6.07, 5.92, 5.4], [3.64, 4.31, 4.91], [9.51, 4.08, 6.76], [0.38, 4.38, 0.1], [2.14, 2.82, 9.87], [0.52, 1.54, 4.94], [9.39, 9.44, 10.35], [6.62, 0.75, 8.47], [7.23, 1.63, 2.56], [3.27, 3.48, 7.21], [4.24, 0.64, 10.03], [7.14, 8.16, 4.53], [1.76, 7.03, 10.16], [3.95, 8.7, 9.31], [2.61, 9.21, 6.64], [8.93, 0.45, 5.03], [0.61, 4.77, 8.44], [8.91, 3.01, 4.57], [2.5, 3.48, 3.0], [9.42, 1.62, 8.31], [10.76, 2.68, 2.47], [4.77, 10.48, 1.9], [0.22, 6.89, 5.26], [1.22, 9.96, 9.32], [7.89, 6.87, 1.72], [9.74, 0.16, 1.93], [5.87, 0.21, 4.7], [5.38, 9.36, 6.69], [10.74, 7.61, 7.97], [4.21, 4.53, 9.31], [7.76, 1.51, 10.74], [10.81, 9.43, 5.52], [3.53, 1.58, 4.74], [8.55, 6.5, 9.47], [5.34, 4.86, 2.52], [1.91, 0.84, 1.3], [3.99, 0.76, 7.5], [6.89, 8.11, 8.64], [8.51, 6.49, 6.63], [8.76, 4.08, 1.87], [5.19, 6.51, 10.65], [8.38, 9.0, 6.84], [5.66, 2.71, 9.99], [0.88, 4.43, 5.13], [2.54, 6.32, 7.85], [3.89, 9.33, 4.11], [0.62, 5.44, 2.56], [4.67, 2.54, 1.51], [8.45, 5.57, 4.2], [3.07, 8.49, 1.06], [2.92, 4.86, 0.8], [9.66, 8.78, 3.38], [6.1, 9.82, 10.51], [5.29, 6.6, 7.65], [9.01, 3.72, 9.72], [1.64, 10.18, 3.86], [2.98, 6.64, 5.37], [10.67, 1.77, 0.01], [0.71, 9.15, 1.45], [5.39, 7.69, 2.47], [6.96, 4.83, 10.8], [2.09, 7.38, 3.17], [0.83, 2.35, 7.29]], "Zr": [[10.62, 5.77, 6.95], [2.06, 2.75, 5.66], [6.66, 6.27, 3.24], [2.14, 8.35, 8.54], [1.26, 7.15, 1.29], [10.54, 10.78, 3.86], [5.84, 0.95, 0.5], [3.98, 5.44, 6.68], [9.99, 4.36, 3.5], [9.8, 1.98, 6.33], [1.78, 8.39, 4.98], [0.31, 10.61, 0.08], [2.78, 10.08, 2.22], [8.96, 8.66, 1.51], [4.55, 3.08, 3.48], [9.32, 8.11, 5.25], [4.04, 10.62, 5.72], [9.08, 5.3, 0.27], [2.25, 5.14, 9.63], [8.93, 2.01, 1.44], [3.88, 2.33, 8.9], [4.93, 8.35, 0.44]]}}, "density": {"method": "The volume that VASP's r²SCAN+rVV10 gave after the learned potential's quench.", "known_error": "It was 4% from the measured density (root mean square) in 45 oxide glasses and dense films.", "g_per_cm3": 6.86}, "thermal_conductivity": {"method": "Calculated by the harmonic theory of Allen and Feldman, in r²SCAN+rVV10 without spin, by our plane-wave PAW DFT code. That relaxed the cell's atoms again at its volume, to 0.003 eV/Å, and found its force constants by perturbation theory, at 500 eV and Γ. They were interpolated to 4×4×4 wavevectors, with the long-ranged forces of the Born charges. A mode's diffusivity sums its couplings to the others by the heat flux, and we gave that sum's delta function a Gaussian's standard deviation of 1.1 meV, which is four spacings of the lower half of the modes. The modes have Bose–Einstein statistics, and the structure is frozen at every temperature. Anharmonicity, the long free paths of sound waves, any electrons' heat and a film's interfaces are left out.", "known_error": "It usually reads low, and it failed its check on films. For about 55 bulk oxide glasses at room temperature, it gave a median 0.8 of the measured value, and 0.65 to 1.1 for eight in ten. About a quarter of those were measured as diffusivities, which we multiplied by our own heat capacities. For 19 oxide and nitride films the median was 0.8 too, but that range was 0.5 to 1.6, and it predicted the changes between one laboratory's films no better than assuming none. In–Zn and In–Ga–Zn oxides read 0.45 to 0.75, and no oxide of Hf or Zr could be checked. Other temperatures are nearly unchecked, and the cold values can be much lower still, as Si₃N₄'s was at 100 K.", "at_300_k_w_per_m_k": 0.89, "along_x_y_and_z_at_300_k_w_per_m_k": [0.863, 0.838, 0.971], "by_temperature_w_per_m_k": {"100 K": 0.424, "150 K": 0.601, "200 K": 0.732, "250 K": 0.825, "300 K": 0.89, "400 K": 0.972, "500 K": 1.02, "600 K": 1.04}}, "dielectric_response": {"method": "Perturbation theory in r²SCAN+rVV10 by our DFT code, on a shifted 2×2×2 mesh, with the ions' part from the harmonic modes at Γ. One soft mode can dominate that part in a cell.", "known_error": "These weren't themselves checked against measurements. In 356 oxide cells both constants were a median 2% above those of a method in VASP, whose static constant erred by about 25% against measured oxides. That one was 1.6 to 1.8 times too high for five of nine films with much La or Zr, and only 0.4 to 0.6 of the four highest measured constants, those of Nb₂O₅, SrTa₂O₆, LaLuO₃ and a bismuth borate.", "electronic_dielectric_constant": 4.62, "static_dielectric_constant": 23.2, "mean_born_charges_e": {"Hf": 4.98, "O": -2.56, "Zr": 5.2}}, "run_times": ["r²SCAN+rVV10 relaxation, perturbation theory with a field and Allen–Feldman sums in our DFT code (102 atoms): 755 s on 16 vCPUs (AMD EPYC)."]}